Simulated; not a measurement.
{"series": "on several surfaces: GeH₄ binds at X–H and loses H as H₂", "what_changes": "the surface", "about": "These values are gathered from the members' own records, and the series may have further members that aren't given here. A pair of members is compared in the methods that have both. The methods disagree on it if two put it in opposite orders, each by more than any stated margin, and it's otherwise too close to tell if one is within that margin. Signs are counted likewise. A percentage is null where the mean size is within the margin. Agreement between methods doesn't show that they're right.", "quantities": [{"quantity": "the barrier from the lowest earlier minimum on the surface to the saddle, in eV", "methods_and_checks": [{"for": ["hydroxylated α-Al₂O₃(0001), with 15.3 bridging OH per nm²"], "about": "Plane-wave PAW DFT on slabs in VASP 6.6.1, with no zero-point terms. A learned potential proposed the structures, r²SCAN+rVV10 converged them, and any other method is a single point on those. This sort of step missed our check against measurements. Against 4 measured apparent activation energies, of silanes with silica's OH and of water with Al–CH₃, with zero-point terms added, r²SCAN+rVV10 was off by 0.27 eV on average (31% of their mean size), and too low in 2. On the same structures the error was 0.26 eV (30%) in HSE06-D3(BJ), 0.28 eV (33%) in rev-vdW-DF2, 0.48 eV (56%) in RPBE. Of 5 differences over 0.3 eV between those cases, r²SCAN+rVV10 had the right sign in 3, and was off by 0.45 eV (55%) on average. One reference was measured in supercritical CO₂, and one is our slope through two measured rates. No barrier of a metal precursor, or on a nitride, was checked. As a rough test of energies, one molecule's ligand exchanges in r²SCAN+rVV10 released this share of a whole cycle's measured heat, which includes the film's condensation: 72% for Al₂O₃. These checks, and any counts of repeated searches, are from calculations in our DFT code, another code. On our DFT code's structures for 81 cases, VASP's barriers and energies differed from that code's by a mean 0.016 eV in r²SCAN+rVV10 (1.4% of their mean size), by 0.009 eV or less in HSE06-D3(BJ) and RPBE (under 1%), and by 0.031 eV in rev-vdW-DF2 (3%). In the 38 quickest of 64 cases that were repeated whole, r²SCAN+rVV10's values differed by a median 0.013 eV (1%). But three of those searches ended with another path or site, and had values up to fourfold, or 1.5 eV, apart. RPBE has no dispersion term, so can put a state that dispersion binds, as it does a large adsorbed molecule, far too high. The methods' agreement is therefore also counted without it."}, {"for": ["α-cristobalite SiO₂(101) with 4.9 single silanols per nm²", "β-Si₃N₄(0001) with 6.0 NH₂ and 6.0 NH per nm²"], "about": "Plane-wave PAW DFT on slabs in VASP 6.6.1, with no zero-point terms. A learned potential proposed the structures, r²SCAN+rVV10 converged them, and any other method is a single point on those. This sort of step missed our check against measurements. Against 4 measured apparent activation energies, of silanes with silica's OH and of water with Al–CH₃, with zero-point terms added, r²SCAN+rVV10 was off by 0.27 eV on average (31% of their mean size), and too low in 2. On the same structures the error was 0.26 eV (30%) in HSE06-D3(BJ), 0.28 eV (33%) in rev-vdW-DF2, 0.48 eV (56%) in RPBE. Of 5 differences over 0.3 eV between those cases, r²SCAN+rVV10 had the right sign in 3, and was off by 0.45 eV (55%) on average. One reference was measured in supercritical CO₂, and one is our slope through two measured rates. No barrier of a metal precursor, or on a nitride, was checked. As a rough test of energies, one molecule's ligand exchanges in r²SCAN+rVV10 released this share of a whole cycle's measured heat, which includes the film's condensation: 72% for Al₂O₃. These checks, and any counts of repeated searches, are from calculations in our DFT code, another code. On our DFT code's structures for 81 cases, VASP's barriers and energies differed from that code's by a mean 0.016 eV in r²SCAN+rVV10 (1.4% of their mean size), by 0.009 eV or less in HSE06-D3(BJ) and RPBE (under 1%), and by 0.031 eV in rev-vdW-DF2 (3%). In the 38 quickest of 64 cases that were repeated whole, r²SCAN+rVV10's values differed by a median 0.013 eV (1%). But three of those searches ended with another path or site, and had values up to fourfold, or 1.5 eV, apart. RPBE has no dispersion term, so can put a state that dispersion binds, as it does a large adsorbed molecule, far too high. The methods' agreement is therefore also counted without it. A value “on a cluster” is a hybrid's on the slab, corrected to the named method on a cluster that is cut from it, and so isn't independent of that hybrid's."}], "members": [{"member": "hydroxylated α-Al₂O₃(0001), with 15.3 bridging OH per nm²", "r²SCAN+rVV10": 2.05, "HSE06-D3(BJ)": 2.08, "rev-vdW-DF2": 2.0, "RPBE": 2.39}, {"member": "α-cristobalite SiO₂(101) with 4.9 single silanols per nm²", "r²SCAN+rVV10": 2.01, "CCSD(T) on a cluster": 2.28, "HSE06-D3(BJ)": 2.04, "rev-vdW-DF2": 1.93, "RPBE": 2.1, "ωB97M-V on a cluster": 2.15}, {"member": "β-Si₃N₄(0001) with 6.0 NH₂ and 6.0 NH per nm²", "r²SCAN+rVV10": 1.9, "CCSD(T) on a cluster": 2.07, "HSE06-D3(BJ)": 1.87, "rev-vdW-DF2": 1.83, "RPBE": 2.09, "ωB97M-V on a cluster": 2.0}], "agreement": {"margin": 0.03, "all methods but RPBE and CCSD(T) on a cluster and ωB97M-V on a cluster": {"on_each_member's_sign": {"agree": 3, "disagree": 0}, "on_each_pair's_order": {"agree": 3, "disagree": 0}}, "all methods": {"on_each_member's_sign": {"agree": 3, "disagree": 0}, "on_each_pair's_order": {"agree": 2, "disagree": 0, "too_close_to_tell": 1}}, "HSE06-D3(BJ) against r²SCAN+rVV10": {"on_each_member's_sign": {"agree": 3, "disagree": 0}, "on_each_pair's_order": {"agree": 3, "disagree": 0}, "mean_difference": 0.01, "mean_absolute_difference_as_percent_of_the_mean_size": 1.5, "mean_absolute_difference_in_changes_between_members_as_percent_of_their_mean_size": 40.0}, "rev-vdW-DF2 against r²SCAN+rVV10": {"on_each_member's_sign": {"agree": 3, "disagree": 0}, "on_each_pair's_order": {"agree": 3, "disagree": 0}, "mean_difference": -0.0667, "mean_absolute_difference_as_percent_of_the_mean_size": 3.4, "mean_absolute_difference_in_changes_between_members_as_percent_of_their_mean_size": 20.0}, "RPBE against r²SCAN+rVV10": {"on_each_member's_sign": {"agree": 3, "disagree": 0}, "on_each_pair's_order": {"agree": 2, "disagree": 0, "too_close_to_tell": 1}, "mean_difference": 0.207, "mean_absolute_difference_as_percent_of_the_mean_size": 10.4, "mean_absolute_difference_in_changes_between_members_as_percent_of_their_mean_size": 166.7}, "CCSD(T) on a cluster against r²SCAN+rVV10": {"on_each_member's_sign": {"agree": 2, "disagree": 0}, "on_each_pair's_order": {"agree": 1, "disagree": 0}, "mean_difference": 0.22, "mean_absolute_difference_as_percent_of_the_mean_size": 11.3, "mean_absolute_difference_in_changes_between_members_as_percent_of_their_mean_size": 90.9}, "ωB97M-V on a cluster against r²SCAN+rVV10": {"on_each_member's_sign": {"agree": 2, "disagree": 0}, "on_each_pair's_order": {"agree": 1, "disagree": 0}, "mean_difference": 0.12, "mean_absolute_difference_as_percent_of_the_mean_size": 6.1, "mean_absolute_difference_in_changes_between_members_as_percent_of_their_mean_size": 36.4}}}, {"quantity": "the largest rise on the whole way from the reactants to the products, any desorption included, in eV", "methods_and_checks": [{"for": ["hydroxylated α-Al₂O₃(0001), with 15.3 bridging OH per nm²"], "about": "Plane-wave PAW DFT on slabs in VASP 6.6.1, with no zero-point terms. A learned potential proposed the structures, r²SCAN+rVV10 converged them, and any other method is a single point on those. This sort of step missed our check against measurements. Against 4 measured apparent activation energies, of silanes with silica's OH and of water with Al–CH₃, with zero-point terms added, r²SCAN+rVV10 was off by 0.27 eV on average (31% of their mean size), and too low in 2. On the same structures the error was 0.26 eV (30%) in HSE06-D3(BJ), 0.28 eV (33%) in rev-vdW-DF2, 0.48 eV (56%) in RPBE. Of 5 differences over 0.3 eV between those cases, r²SCAN+rVV10 had the right sign in 3, and was off by 0.45 eV (55%) on average. One reference was measured in supercritical CO₂, and one is our slope through two measured rates. No barrier of a metal precursor, or on a nitride, was checked. As a rough test of energies, one molecule's ligand exchanges in r²SCAN+rVV10 released this share of a whole cycle's measured heat, which includes the film's condensation: 72% for Al₂O₃. These checks, and any counts of repeated searches, are from calculations in our DFT code, another code. On our DFT code's structures for 81 cases, VASP's barriers and energies differed from that code's by a mean 0.016 eV in r²SCAN+rVV10 (1.4% of their mean size), by 0.009 eV or less in HSE06-D3(BJ) and RPBE (under 1%), and by 0.031 eV in rev-vdW-DF2 (3%). In the 38 quickest of 64 cases that were repeated whole, r²SCAN+rVV10's values differed by a median 0.013 eV (1%). But three of those searches ended with another path or site, and had values up to fourfold, or 1.5 eV, apart. RPBE has no dispersion term, so can put a state that dispersion binds, as it does a large adsorbed molecule, far too high. The methods' agreement is therefore also counted without it."}, {"for": ["α-cristobalite SiO₂(101) with 4.9 single silanols per nm²", "β-Si₃N₄(0001) with 6.0 NH₂ and 6.0 NH per nm²"], "about": "Plane-wave PAW DFT on slabs in VASP 6.6.1, with no zero-point terms. A learned potential proposed the structures, r²SCAN+rVV10 converged them, and any other method is a single point on those. This sort of step missed our check against measurements. Against 4 measured apparent activation energies, of silanes with silica's OH and of water with Al–CH₃, with zero-point terms added, r²SCAN+rVV10 was off by 0.27 eV on average (31% of their mean size), and too low in 2. On the same structures the error was 0.26 eV (30%) in HSE06-D3(BJ), 0.28 eV (33%) in rev-vdW-DF2, 0.48 eV (56%) in RPBE. Of 5 differences over 0.3 eV between those cases, r²SCAN+rVV10 had the right sign in 3, and was off by 0.45 eV (55%) on average. One reference was measured in supercritical CO₂, and one is our slope through two measured rates. No barrier of a metal precursor, or on a nitride, was checked. As a rough test of energies, one molecule's ligand exchanges in r²SCAN+rVV10 released this share of a whole cycle's measured heat, which includes the film's condensation: 72% for Al₂O₃. These checks, and any counts of repeated searches, are from calculations in our DFT code, another code. On our DFT code's structures for 81 cases, VASP's barriers and energies differed from that code's by a mean 0.016 eV in r²SCAN+rVV10 (1.4% of their mean size), by 0.009 eV or less in HSE06-D3(BJ) and RPBE (under 1%), and by 0.031 eV in rev-vdW-DF2 (3%). In the 38 quickest of 64 cases that were repeated whole, r²SCAN+rVV10's values differed by a median 0.013 eV (1%). But three of those searches ended with another path or site, and had values up to fourfold, or 1.5 eV, apart. RPBE has no dispersion term, so can put a state that dispersion binds, as it does a large adsorbed molecule, far too high. The methods' agreement is therefore also counted without it. A value “on a cluster” is a hybrid's on the slab, corrected to the named method on a cluster that is cut from it, and so isn't independent of that hybrid's."}], "members": [{"member": "hydroxylated α-Al₂O₃(0001), with 15.3 bridging OH per nm²", "r²SCAN+rVV10": 2.05, "HSE06-D3(BJ)": 2.08, "rev-vdW-DF2": 2.0, "RPBE": 2.51}, {"member": "α-cristobalite SiO₂(101) with 4.9 single silanols per nm²", "r²SCAN+rVV10": 2.01, "CCSD(T) on a cluster": 2.28, "HSE06-D3(BJ)": 2.04, "rev-vdW-DF2": 1.93, "RPBE": 2.21, "ωB97M-V on a cluster": 2.15}, {"member": "β-Si₃N₄(0001) with 6.0 NH₂ and 6.0 NH per nm²", "r²SCAN+rVV10": 1.9, "CCSD(T) on a cluster": 2.07, "HSE06-D3(BJ)": 1.87, "rev-vdW-DF2": 1.83, "RPBE": 2.28, "ωB97M-V on a cluster": 2.0}], "agreement": {"margin": 0.03, "all methods but RPBE and CCSD(T) on a cluster and ωB97M-V on a cluster": {"on_each_member's_sign": {"agree": 3, "disagree": 0}, "on_each_pair's_order": {"agree": 3, "disagree": 0}}, "all methods": {"on_each_member's_sign": {"agree": 3, "disagree": 0}, "on_each_pair's_order": {"agree": 2, "disagree": 1}}, "HSE06-D3(BJ) against r²SCAN+rVV10": {"on_each_member's_sign": {"agree": 3, "disagree": 0}, "on_each_pair's_order": {"agree": 3, "disagree": 0}, "mean_difference": 0.01, "mean_absolute_difference_as_percent_of_the_mean_size": 1.5, "mean_absolute_difference_in_changes_between_members_as_percent_of_their_mean_size": 40.0}, "rev-vdW-DF2 against r²SCAN+rVV10": {"on_each_member's_sign": {"agree": 3, "disagree": 0}, "on_each_pair's_order": {"agree": 3, "disagree": 0}, "mean_difference": -0.0667, "mean_absolute_difference_as_percent_of_the_mean_size": 3.4, "mean_absolute_difference_in_changes_between_members_as_percent_of_their_mean_size": 20.0}, "RPBE against r²SCAN+rVV10": {"on_each_member's_sign": {"agree": 3, "disagree": 0}, "on_each_pair's_order": {"agree": 2, "disagree": 1}, "mean_difference": 0.347, "mean_absolute_difference_as_percent_of_the_mean_size": 17.4, "mean_absolute_difference_in_changes_between_members_as_percent_of_their_mean_size": 173.3}, "CCSD(T) on a cluster against r²SCAN+rVV10": {"on_each_member's_sign": {"agree": 2, "disagree": 0}, "on_each_pair's_order": {"agree": 1, "disagree": 0}, "mean_difference": 0.22, "mean_absolute_difference_as_percent_of_the_mean_size": 11.3, "mean_absolute_difference_in_changes_between_members_as_percent_of_their_mean_size": 90.9}, "ωB97M-V on a cluster against r²SCAN+rVV10": {"on_each_member's_sign": {"agree": 2, "disagree": 0}, "on_each_pair's_order": {"agree": 1, "disagree": 0}, "mean_difference": 0.12, "mean_absolute_difference_as_percent_of_the_mean_size": 6.1, "mean_absolute_difference_in_changes_between_members_as_percent_of_their_mean_size": 36.4}}}, {"quantity": "the saddle's energy from the gas, in eV", "methods_and_checks": [{"for": ["hydroxylated α-Al₂O₃(0001), with 15.3 bridging OH per nm²"], "about": "Plane-wave PAW DFT on slabs in VASP 6.6.1, with no zero-point terms. A learned potential proposed the structures, r²SCAN+rVV10 converged them, and any other method is a single point on those. This sort of step missed our check against measurements. Against 4 measured apparent activation energies, of silanes with silica's OH and of water with Al–CH₃, with zero-point terms added, r²SCAN+rVV10 was off by 0.27 eV on average (31% of their mean size), and too low in 2. On the same structures the error was 0.26 eV (30%) in HSE06-D3(BJ), 0.28 eV (33%) in rev-vdW-DF2, 0.48 eV (56%) in RPBE. Of 5 differences over 0.3 eV between those cases, r²SCAN+rVV10 had the right sign in 3, and was off by 0.45 eV (55%) on average. One reference was measured in supercritical CO₂, and one is our slope through two measured rates. No barrier of a metal precursor, or on a nitride, was checked. As a rough test of energies, one molecule's ligand exchanges in r²SCAN+rVV10 released this share of a whole cycle's measured heat, which includes the film's condensation: 72% for Al₂O₃. These checks, and any counts of repeated searches, are from calculations in our DFT code, another code. On our DFT code's structures for 81 cases, VASP's barriers and energies differed from that code's by a mean 0.016 eV in r²SCAN+rVV10 (1.4% of their mean size), by 0.009 eV or less in HSE06-D3(BJ) and RPBE (under 1%), and by 0.031 eV in rev-vdW-DF2 (3%). In the 38 quickest of 64 cases that were repeated whole, r²SCAN+rVV10's values differed by a median 0.013 eV (1%). But three of those searches ended with another path or site, and had values up to fourfold, or 1.5 eV, apart. RPBE has no dispersion term, so can put a state that dispersion binds, as it does a large adsorbed molecule, far too high. The methods' agreement is therefore also counted without it."}, {"for": ["α-cristobalite SiO₂(101) with 4.9 single silanols per nm²", "β-Si₃N₄(0001) with 6.0 NH₂ and 6.0 NH per nm²"], "about": "Plane-wave PAW DFT on slabs in VASP 6.6.1, with no zero-point terms. A learned potential proposed the structures, r²SCAN+rVV10 converged them, and any other method is a single point on those. This sort of step missed our check against measurements. Against 4 measured apparent activation energies, of silanes with silica's OH and of water with Al–CH₃, with zero-point terms added, r²SCAN+rVV10 was off by 0.27 eV on average (31% of their mean size), and too low in 2. On the same structures the error was 0.26 eV (30%) in HSE06-D3(BJ), 0.28 eV (33%) in rev-vdW-DF2, 0.48 eV (56%) in RPBE. Of 5 differences over 0.3 eV between those cases, r²SCAN+rVV10 had the right sign in 3, and was off by 0.45 eV (55%) on average. One reference was measured in supercritical CO₂, and one is our slope through two measured rates. No barrier of a metal precursor, or on a nitride, was checked. As a rough test of energies, one molecule's ligand exchanges in r²SCAN+rVV10 released this share of a whole cycle's measured heat, which includes the film's condensation: 72% for Al₂O₃. These checks, and any counts of repeated searches, are from calculations in our DFT code, another code. On our DFT code's structures for 81 cases, VASP's barriers and energies differed from that code's by a mean 0.016 eV in r²SCAN+rVV10 (1.4% of their mean size), by 0.009 eV or less in HSE06-D3(BJ) and RPBE (under 1%), and by 0.031 eV in rev-vdW-DF2 (3%). In the 38 quickest of 64 cases that were repeated whole, r²SCAN+rVV10's values differed by a median 0.013 eV (1%). But three of those searches ended with another path or site, and had values up to fourfold, or 1.5 eV, apart. RPBE has no dispersion term, so can put a state that dispersion binds, as it does a large adsorbed molecule, far too high. The methods' agreement is therefore also counted without it. A value “on a cluster” is a hybrid's on the slab, corrected to the named method on a cluster that is cut from it, and so isn't independent of that hybrid's."}], "members": [{"member": "hydroxylated α-Al₂O₃(0001), with 15.3 bridging OH per nm²", "r²SCAN+rVV10": 1.77, "HSE06-D3(BJ)": 1.72, "rev-vdW-DF2": 1.75, "RPBE": 2.51}, {"member": "α-cristobalite SiO₂(101) with 4.9 single silanols per nm²", "r²SCAN+rVV10": 1.78, "CCSD(T) on a cluster": 2.02, "HSE06-D3(BJ)": 1.77, "rev-vdW-DF2": 1.74, "RPBE": 2.21, "ωB97M-V on a cluster": 1.89}, {"member": "β-Si₃N₄(0001) with 6.0 NH₂ and 6.0 NH per nm²", "r²SCAN+rVV10": 1.66, "CCSD(T) on a cluster": 1.8, "HSE06-D3(BJ)": 1.58, "rev-vdW-DF2": 1.65, "RPBE": 2.28, "ωB97M-V on a cluster": 1.72}], "agreement": {"margin": 0.03, "all methods but RPBE and CCSD(T) on a cluster and ωB97M-V on a cluster": {"on_each_member's_sign": {"agree": 3, "disagree": 0}, "on_each_pair's_order": {"agree": 2, "disagree": 0, "too_close_to_tell": 1}}, "all methods": {"on_each_member's_sign": {"agree": 3, "disagree": 0}, "on_each_pair's_order": {"agree": 1, "disagree": 2}}, "HSE06-D3(BJ) against r²SCAN+rVV10": {"on_each_member's_sign": {"agree": 3, "disagree": 0}, "on_each_pair's_order": {"agree": 2, "disagree": 0, "too_close_to_tell": 1}, "mean_difference": -0.0467, "mean_absolute_difference_as_percent_of_the_mean_size": 2.7, "mean_absolute_difference_in_changes_between_members_as_percent_of_their_mean_size": 58.3}, "rev-vdW-DF2 against r²SCAN+rVV10": {"on_each_member's_sign": {"agree": 3, "disagree": 0}, "on_each_pair's_order": {"agree": 2, "disagree": 0, "too_close_to_tell": 1}, "mean_difference": -0.0233, "mean_absolute_difference_as_percent_of_the_mean_size": 1.3, "mean_absolute_difference_in_changes_between_members_as_percent_of_their_mean_size": 25.0}, "RPBE against r²SCAN+rVV10": {"on_each_member's_sign": {"agree": 3, "disagree": 0}, "on_each_pair's_order": {"agree": 1, "disagree": 1, "too_close_to_tell": 1}, "mean_difference": 0.597, "mean_absolute_difference_as_percent_of_the_mean_size": 34.4, "mean_absolute_difference_in_changes_between_members_as_percent_of_their_mean_size": 258.3}, "CCSD(T) on a cluster against r²SCAN+rVV10": {"on_each_member's_sign": {"agree": 2, "disagree": 0}, "on_each_pair's_order": {"agree": 1, "disagree": 0}, "mean_difference": 0.19, "mean_absolute_difference_as_percent_of_the_mean_size": 11.0, "mean_absolute_difference_in_changes_between_members_as_percent_of_their_mean_size": 83.3}, "ωB97M-V on a cluster against r²SCAN+rVV10": {"on_each_member's_sign": {"agree": 2, "disagree": 0}, "on_each_pair's_order": {"agree": 1, "disagree": 0}, "mean_difference": 0.085, "mean_absolute_difference_as_percent_of_the_mean_size": 4.9, "mean_absolute_difference_in_changes_between_members_as_percent_of_their_mean_size": 41.7}}}, {"quantity": "the adsorption energy, in eV", "methods_and_checks": [{"for": ["hydroxylated α-Al₂O₃(0001), with 15.3 bridging OH per nm²"], "about": "Plane-wave PAW DFT on slabs in VASP 6.6.1, with no zero-point terms. A learned potential proposed the structures, r²SCAN+rVV10 converged them, and any other method is a single point on those. This sort of step missed our check against measurements. Against 4 measured apparent activation energies, of silanes with silica's OH and of water with Al–CH₃, with zero-point terms added, r²SCAN+rVV10 was off by 0.27 eV on average (31% of their mean size), and too low in 2. On the same structures the error was 0.26 eV (30%) in HSE06-D3(BJ), 0.28 eV (33%) in rev-vdW-DF2, 0.48 eV (56%) in RPBE. Of 5 differences over 0.3 eV between those cases, r²SCAN+rVV10 had the right sign in 3, and was off by 0.45 eV (55%) on average. One reference was measured in supercritical CO₂, and one is our slope through two measured rates. No barrier of a metal precursor, or on a nitride, was checked. As a rough test of energies, one molecule's ligand exchanges in r²SCAN+rVV10 released this share of a whole cycle's measured heat, which includes the film's condensation: 72% for Al₂O₃. These checks, and any counts of repeated searches, are from calculations in our DFT code, another code. On our DFT code's structures for 81 cases, VASP's barriers and energies differed from that code's by a mean 0.016 eV in r²SCAN+rVV10 (1.4% of their mean size), by 0.009 eV or less in HSE06-D3(BJ) and RPBE (under 1%), and by 0.031 eV in rev-vdW-DF2 (3%). In the 38 quickest of 64 cases that were repeated whole, r²SCAN+rVV10's values differed by a median 0.013 eV (1%). But three of those searches ended with another path or site, and had values up to fourfold, or 1.5 eV, apart. RPBE has no dispersion term, so can put a state that dispersion binds, as it does a large adsorbed molecule, far too high. The methods' agreement is therefore also counted without it."}, {"for": ["α-cristobalite SiO₂(101) with 4.9 single silanols per nm²", "β-Si₃N₄(0001) with 6.0 NH₂ and 6.0 NH per nm²"], "about": "Plane-wave PAW DFT on slabs in VASP 6.6.1, with no zero-point terms. A learned potential proposed the structures, r²SCAN+rVV10 converged them, and any other method is a single point on those. This sort of step missed our check against measurements. Against 4 measured apparent activation energies, of silanes with silica's OH and of water with Al–CH₃, with zero-point terms added, r²SCAN+rVV10 was off by 0.27 eV on average (31% of their mean size), and too low in 2. On the same structures the error was 0.26 eV (30%) in HSE06-D3(BJ), 0.28 eV (33%) in rev-vdW-DF2, 0.48 eV (56%) in RPBE. Of 5 differences over 0.3 eV between those cases, r²SCAN+rVV10 had the right sign in 3, and was off by 0.45 eV (55%) on average. One reference was measured in supercritical CO₂, and one is our slope through two measured rates. No barrier of a metal precursor, or on a nitride, was checked. As a rough test of energies, one molecule's ligand exchanges in r²SCAN+rVV10 released this share of a whole cycle's measured heat, which includes the film's condensation: 72% for Al₂O₃. These checks, and any counts of repeated searches, are from calculations in our DFT code, another code. On our DFT code's structures for 81 cases, VASP's barriers and energies differed from that code's by a mean 0.016 eV in r²SCAN+rVV10 (1.4% of their mean size), by 0.009 eV or less in HSE06-D3(BJ) and RPBE (under 1%), and by 0.031 eV in rev-vdW-DF2 (3%). In the 38 quickest of 64 cases that were repeated whole, r²SCAN+rVV10's values differed by a median 0.013 eV (1%). But three of those searches ended with another path or site, and had values up to fourfold, or 1.5 eV, apart. RPBE has no dispersion term, so can put a state that dispersion binds, as it does a large adsorbed molecule, far too high. The methods' agreement is therefore also counted without it. A value “on a cluster” is a hybrid's on the slab, corrected to the named method on a cluster that is cut from it, and so isn't independent of that hybrid's."}], "members": [{"member": "hydroxylated α-Al₂O₃(0001), with 15.3 bridging OH per nm²", "r²SCAN+rVV10": -0.28, "HSE06-D3(BJ)": -0.35, "rev-vdW-DF2": -0.25, "RPBE": 0.13}, {"member": "α-cristobalite SiO₂(101) with 4.9 single silanols per nm²", "r²SCAN+rVV10": -0.23, "CCSD(T) on a cluster": -0.26, "HSE06-D3(BJ)": -0.27, "rev-vdW-DF2": -0.2, "RPBE": 0.11, "ωB97M-V on a cluster": -0.26}, {"member": "β-Si₃N₄(0001) with 6.0 NH₂ and 6.0 NH per nm²", "r²SCAN+rVV10": -0.24, "CCSD(T) on a cluster": -0.27, "HSE06-D3(BJ)": -0.29, "rev-vdW-DF2": -0.19, "RPBE": 0.19, "ωB97M-V on a cluster": -0.28}], "agreement": {"margin": 0.03, "all methods but RPBE and CCSD(T) on a cluster and ωB97M-V on a cluster": {"on_each_member's_sign": {"agree": 3, "disagree": 0}, "on_each_pair's_order": {"agree": 2, "disagree": 0, "too_close_to_tell": 1}}, "all methods": {"on_each_member's_sign": {"agree": 0, "disagree": 3}, "on_each_pair's_order": {"agree": 1, "disagree": 0, "too_close_to_tell": 2}}, "HSE06-D3(BJ) against r²SCAN+rVV10": {"on_each_member's_sign": {"agree": 3, "disagree": 0}, "on_each_pair's_order": {"agree": 2, "disagree": 0, "too_close_to_tell": 1}, "mean_difference": -0.0533, "mean_absolute_difference_as_percent_of_the_mean_size": 21.3, "mean_absolute_difference_in_changes_between_members_as_percent_of_their_mean_size": 60.0}, "rev-vdW-DF2 against r²SCAN+rVV10": {"on_each_member's_sign": {"agree": 3, "disagree": 0}, "on_each_pair's_order": {"agree": 2, "disagree": 0, "too_close_to_tell": 1}, "mean_difference": 0.0367, "mean_absolute_difference_as_percent_of_the_mean_size": 14.7, "mean_absolute_difference_in_changes_between_members_as_percent_of_their_mean_size": 40.0}, "RPBE against r²SCAN+rVV10": {"on_each_member's_sign": {"agree": 0, "disagree": 3}, "on_each_pair's_order": {"agree": 1, "disagree": 0, "too_close_to_tell": 2}, "mean_difference": 0.393, "mean_absolute_difference_as_percent_of_the_mean_size": 157.3, "mean_absolute_difference_in_changes_between_members_as_percent_of_their_mean_size": 180.0}, "CCSD(T) on a cluster against r²SCAN+rVV10": {"on_each_member's_sign": {"agree": 2, "disagree": 0}, "on_each_pair's_order": {"agree": 0, "disagree": 0, "too_close_to_tell": 1}, "mean_difference": -0.03, "mean_absolute_difference_as_percent_of_the_mean_size": 12.8, "mean_absolute_difference_in_changes_between_members_as_percent_of_their_mean_size": null}, "ωB97M-V on a cluster against r²SCAN+rVV10": {"on_each_member's_sign": {"agree": 2, "disagree": 0}, "on_each_pair's_order": {"agree": 0, "disagree": 0, "too_close_to_tell": 1}, "mean_difference": -0.035, "mean_absolute_difference_as_percent_of_the_mean_size": 14.9, "mean_absolute_difference_in_changes_between_members_as_percent_of_their_mean_size": null}}}, {"quantity": "the reaction energy, in eV", "methods_and_checks": [{"for": ["hydroxylated α-Al₂O₃(0001), with 15.3 bridging OH per nm²"], "about": "Plane-wave PAW DFT on slabs in VASP 6.6.1, with no zero-point terms. A learned potential proposed the structures, r²SCAN+rVV10 converged them, and any other method is a single point on those. This sort of step missed our check against measurements. Against 4 measured apparent activation energies, of silanes with silica's OH and of water with Al–CH₃, with zero-point terms added, r²SCAN+rVV10 was off by 0.27 eV on average (31% of their mean size), and too low in 2. On the same structures the error was 0.26 eV (30%) in HSE06-D3(BJ), 0.28 eV (33%) in rev-vdW-DF2, 0.48 eV (56%) in RPBE. Of 5 differences over 0.3 eV between those cases, r²SCAN+rVV10 had the right sign in 3, and was off by 0.45 eV (55%) on average. One reference was measured in supercritical CO₂, and one is our slope through two measured rates. No barrier of a metal precursor, or on a nitride, was checked. As a rough test of energies, one molecule's ligand exchanges in r²SCAN+rVV10 released this share of a whole cycle's measured heat, which includes the film's condensation: 72% for Al₂O₃. These checks, and any counts of repeated searches, are from calculations in our DFT code, another code. On our DFT code's structures for 81 cases, VASP's barriers and energies differed from that code's by a mean 0.016 eV in r²SCAN+rVV10 (1.4% of their mean size), by 0.009 eV or less in HSE06-D3(BJ) and RPBE (under 1%), and by 0.031 eV in rev-vdW-DF2 (3%). In the 38 quickest of 64 cases that were repeated whole, r²SCAN+rVV10's values differed by a median 0.013 eV (1%). But three of those searches ended with another path or site, and had values up to fourfold, or 1.5 eV, apart. RPBE has no dispersion term, so can put a state that dispersion binds, as it does a large adsorbed molecule, far too high. The methods' agreement is therefore also counted without it."}, {"for": ["α-cristobalite SiO₂(101) with 4.9 single silanols per nm²", "β-Si₃N₄(0001) with 6.0 NH₂ and 6.0 NH per nm²"], "about": "Plane-wave PAW DFT on slabs in VASP 6.6.1, with no zero-point terms. A learned potential proposed the structures, r²SCAN+rVV10 converged them, and any other method is a single point on those. This sort of step missed our check against measurements. Against 4 measured apparent activation energies, of silanes with silica's OH and of water with Al–CH₃, with zero-point terms added, r²SCAN+rVV10 was off by 0.27 eV on average (31% of their mean size), and too low in 2. On the same structures the error was 0.26 eV (30%) in HSE06-D3(BJ), 0.28 eV (33%) in rev-vdW-DF2, 0.48 eV (56%) in RPBE. Of 5 differences over 0.3 eV between those cases, r²SCAN+rVV10 had the right sign in 3, and was off by 0.45 eV (55%) on average. One reference was measured in supercritical CO₂, and one is our slope through two measured rates. No barrier of a metal precursor, or on a nitride, was checked. As a rough test of energies, one molecule's ligand exchanges in r²SCAN+rVV10 released this share of a whole cycle's measured heat, which includes the film's condensation: 72% for Al₂O₃. These checks, and any counts of repeated searches, are from calculations in our DFT code, another code. On our DFT code's structures for 81 cases, VASP's barriers and energies differed from that code's by a mean 0.016 eV in r²SCAN+rVV10 (1.4% of their mean size), by 0.009 eV or less in HSE06-D3(BJ) and RPBE (under 1%), and by 0.031 eV in rev-vdW-DF2 (3%). In the 38 quickest of 64 cases that were repeated whole, r²SCAN+rVV10's values differed by a median 0.013 eV (1%). But three of those searches ended with another path or site, and had values up to fourfold, or 1.5 eV, apart. RPBE has no dispersion term, so can put a state that dispersion binds, as it does a large adsorbed molecule, far too high. The methods' agreement is therefore also counted without it. A value “on a cluster” is a hybrid's on the slab, corrected to the named method on a cluster that is cut from it, and so isn't independent of that hybrid's."}], "members": [{"member": "hydroxylated α-Al₂O₃(0001), with 15.3 bridging OH per nm²", "r²SCAN+rVV10": -0.18, "HSE06-D3(BJ)": -0.19, "rev-vdW-DF2": -0.17, "RPBE": 0.37}, {"member": "α-cristobalite SiO₂(101) with 4.9 single silanols per nm²", "r²SCAN+rVV10": -0.21, "CCSD(T) on a cluster": -0.26, "HSE06-D3(BJ)": -0.19, "rev-vdW-DF2": -0.22, "RPBE": 0.06, "ωB97M-V on a cluster": -0.25}, {"member": "β-Si₃N₄(0001) with 6.0 NH₂ and 6.0 NH per nm²", "r²SCAN+rVV10": 0.0, "CCSD(T) on a cluster": -0.09, "HSE06-D3(BJ)": -0.04, "rev-vdW-DF2": -0.02, "RPBE": 0.37, "ωB97M-V on a cluster": -0.06}], "agreement": {"margin": 0.03, "all methods but RPBE and CCSD(T) on a cluster and ωB97M-V on a cluster": {"on_each_member's_sign": {"agree": 2, "disagree": 0, "too_close_to_tell": 1}, "on_each_pair's_order": {"agree": 2, "disagree": 0, "too_close_to_tell": 1}}, "all methods": {"on_each_member's_sign": {"agree": 0, "disagree": 3}, "on_each_pair's_order": {"agree": 1, "disagree": 0, "too_close_to_tell": 2}}, "HSE06-D3(BJ) against r²SCAN+rVV10": {"on_each_member's_sign": {"agree": 2, "disagree": 0, "too_close_to_tell": 1}, "on_each_pair's_order": {"agree": 2, "disagree": 0, "too_close_to_tell": 1}, "mean_difference": -0.01, "mean_absolute_difference_as_percent_of_the_mean_size": 17.9, "mean_absolute_difference_in_changes_between_members_as_percent_of_their_mean_size": 28.6}, "rev-vdW-DF2 against r²SCAN+rVV10": {"on_each_member's_sign": {"agree": 2, "disagree": 0, "too_close_to_tell": 1}, "on_each_pair's_order": {"agree": 2, "disagree": 0, "too_close_to_tell": 1}, "mean_difference": -0.00667, "mean_absolute_difference_as_percent_of_the_mean_size": 10.3, "mean_absolute_difference_in_changes_between_members_as_percent_of_their_mean_size": 14.3}, "RPBE against r²SCAN+rVV10": {"on_each_member's_sign": {"agree": 0, "disagree": 2, "too_close_to_tell": 1}, "on_each_pair's_order": {"agree": 1, "disagree": 0, "too_close_to_tell": 2}, "mean_difference": 0.397, "mean_absolute_difference_as_percent_of_the_mean_size": 305.1, "mean_absolute_difference_in_changes_between_members_as_percent_of_their_mean_size": 133.3}, "CCSD(T) on a cluster against r²SCAN+rVV10": {"on_each_member's_sign": {"agree": 1, "disagree": 0, "too_close_to_tell": 1}, "on_each_pair's_order": {"agree": 1, "disagree": 0}, "mean_difference": -0.07, "mean_absolute_difference_as_percent_of_the_mean_size": 66.7, "mean_absolute_difference_in_changes_between_members_as_percent_of_their_mean_size": 19.0}, "ωB97M-V on a cluster against r²SCAN+rVV10": {"on_each_member's_sign": {"agree": 1, "disagree": 0, "too_close_to_tell": 1}, "on_each_pair's_order": {"agree": 1, "disagree": 0}, "mean_difference": -0.05, "mean_absolute_difference_as_percent_of_the_mean_size": 47.6, "mean_absolute_difference_in_changes_between_members_as_percent_of_their_mean_size": 9.5}}}]}